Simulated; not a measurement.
{"subject": "Diffusion of one Ni adatom at an A step (with a square microfacet) of Zr(0001)", "series": ["Adatoms at an A step (with a square microfacet) of Zr(0001), in which the adatom changes", "Ni adatoms at an A step (with a square microfacet) of metals' close-packed faces, in which the substrate's metal changes"], "substrate": "The cell has Zr₁₀₈ and one adatom, in 9.55 × 22.64 Å at 90°, and is 26.0 Å high. It was cut from the hcp crystal (a = 3.185 Å in PBEsol, and r²SCAN+rVV10's c/a of 1.589), with close-packed rows along x, and its lowest 54 atoms are held. The slab is the vicinal (1 0 -1 8) face, whose straight steps have no kinks and lie only four or five rows apart. The clean slab was relaxed in each semilocal method, also from one random shake, which found nothing lower by over 0.02 eV. No other reconstruction was tried, whatever the real face does.", "method": {"PBEsol": "Plane-wave PAW in the DFT code, with a cutoff of 420 eV (the middle of a smooth one), 3 × 2 k-points shifted off Γ, Gaussian smearing of 0.15 eV extrapolated to zero, and a dipole correction. Sites and saddles were run without spin, unless a test of each found a lower magnetic state. Each site and saddle is converged to 0.03 eV/Å on DFT's own forces, and each saddle's DFT curvature along its path is negative or nearly zero, unless a doubt says otherwise. Forces had an SCF tolerance of 1e-6 eV an atom, which is looser than the default. Each energy had the default, and the program's search for lower electronic states. In a magnetic slab that search keeps the order of the slab's moments.", "r²SCAN+rVV10": "Converged in the same way at its own lattice constant (+1.5%), with a cutoff of 510 eV. Its points began at PBEsol's, and it had no search of its own for other sites or paths.", "RPBE": "Converged in the same way at its own lattice constant (+2.4%), with a cutoff of 420 eV. PBEsol's points didn't give its barriers, so it had a search of its own, from those paths.", "search": "The learned potential PET-OMat-S v1.0.0 and then PET-OMAD-S v1.0.0, corrected to this case's 76 PBEsol points, proposed the structures. From 21 unlike places it found 7 sites and traced 4 paths between sites, and 3 exchanges with one surface atom, of which DFT followed the lowest if it came within about 0.6 eV of the hops. Every energy here is DFT's, but which sites a saddle joins, and the stability of each point in other directions, rest on that corrected potential.", "left_out": "The energies have no zero-point or thermal part, and no spin–orbit coupling. The cell is neutral, and the surface has no defects but those named."}, "known_errors": ["Against 5 measured barriers along steps, r²SCAN+rVV10's median error is 35% (0.27 eV), and against 10 measured Ehrlich–Schwoebel barriers it is 0.15 eV (120% of their mean size), with 0.68 eV the worst. PBEsol's are 39% and 136%, and RPBE's 30% and 98%. Always guessing the median measured value would err by 18% and 0.05 eV (44%), so both miss our marks. It was noticed afterwards that one measured descent probably counts from a trap at the step's brink. Counted so, r²SCAN+rVV10's median error falls to 0.10 eV (85%), which still misses. Real steps have kinks, at which descent can be easier. On flat faces, mostly of metals, r²SCAN+rVV10's barriers have a median error of 26% against 87 measurements, which misses our mark of 20%.", "Against 26 measured adsorption energies of metal atoms, nearly all on metals, r²SCAN+rVV10's median error is 26% (0.53 eV; always guessing the measured median gives 15%), and it binds too strongly in 21. That misses our mark of 10%.", "A harder search from other starts, begun on another potential, was made for 7 random cases of this sort (1 slower one had not ended, and may do worse). It changed none of 27 barriers by over 0.03 eV, and 1 more had a value in only one of the searches. Rearranged structures are only met by chance, and it met one over 0.1 eV below the usual search's lowest in none of those cases.", "In 4 random cases at steps, one more layer with a finer k-mesh and more vacuum changed barriers by a mean of 0.02 eV (4% of their mean size) and at most 0.05 eV, and adsorption energies by a mean of 0.01 eV (1% or less of their mean size) and at most 0.01 eV. It changed one case's Ehrlich–Schwoebel barriers by more, from +0.09 to -0.06 eV by a hop, and from -0.07 to -0.16 by exchange. Wider terraces weren't tried. "], "meanings": "An adsorption energy is from the clean slab and the free atom, and is negative where the atom binds. The terrace's hop runs along the step, between the first and second rows behind the edge's own. A barrier for descending counts from the lowest site at the brink, or from the terrace's if the brink has none. An Ehrlich–Schwoebel barrier is the descent's saddle less that of the terrace's hop. In an exchange the adatom takes the place of an atom of the edge, and pushes it out to the step's foot. Exchange on the terrace and along the foot isn't covered, though on some (100) faces it is the terrace's easier move.", "doubts": ["Some of these results are doubtful; see the notes after them."], "energies_eV": {"barrier for hopping along the step's foot": {"PBEsol": 0.546, "r²SCAN+rVV10": 0.597, "RPBE": 0.509}, "barrier for descending by a hop": {"PBEsol": 1.247, "r²SCAN+rVV10": 1.259, "RPBE": 1.073}, "barrier for descending by exchange": {"PBEsol": 0.228, "r²SCAN+rVV10": 0.31, "RPBE": 0.418}, "adsorption energy at the step's foot": {"PBEsol": -6.114, "r²SCAN+rVV10": -5.398, "RPBE": -4.939}}, "not_found": ["PBEsol has no barrier for hopping on the terrace, as its search found no stable site or no path for that.", "RPBE has no barrier for hopping on the terrace, as its search found no stable site or no path for that."], "agreement_between_methods": ["The barrier for hopping along the step's foot spans 0.088 eV among these 3 methods, or 16% of their mean size.", "The adsorption energy at the step's foot spans 1.175 eV among these 3 methods, or 21% of their mean size.", "Of descent by a hop and descent by exchange, descent by exchange is lower in PBEsol, r²SCAN+rVV10 and RPBE.", "They agree on the sign of each energy that more than one of them gives."], "rates_per_second": {"about": "At 25, 100, 250 and 400 °C, for crossing one copy of that saddle from the site that its barrier counts from, by transition-state theory with no tunnelling or recrossing. Every method takes PBEsol's prefactors, which treat the adatom alone, on a held slab, as a quantum harmonic oscillator. The prefactors haven't been checked against measurements, and an error of 0.1 eV in a barrier changes a rate 49-fold at 25 °C and 5.6-fold at 400 °C.", "hopping along the step's foot": {"prefactor": "3.8e12, 3.8e12, 3.8e12, 3.8e12 (from vibrations of 3.6, 4.5 and 4.9 THz at the site, and 3.5 and 5.9 THz across the saddle)", "PBEsol": "2.2e3, 1.6e5, 2.1e7, 3.1e8", "r²SCAN+rVV10": "3.1e2, 3.3e4, 6.7e6, 1.3e8", "RPBE": "9.5e3, 5.1e5, 4.7e7, 5.8e8", "fastest_over_slowest": "31, 15, 7, 4.6"}, "descending by a hop": {"prefactor": "3.2e12, 3.1e12, 3.1e12, 3.1e12 (from vibrations of 3.0, 3.4 and 6.2 THz at the site, and 3.5 and 5.9 THz across the saddle)", "PBEsol": "2.6e-9, 4.5e-5, 3.0e0, 1.4e3", "r²SCAN+rVV10": "1.6e-9, 3.1e-5, 2.3e0, 1.2e3", "RPBE": "2.3e-6, 1.0e-2, 1.4e2, 2.9e4", "fastest_over_slowest": "1.4e3, 3.3e2, 62, 25"}, "descending by exchange": {"prefactor": "3.8e12, 3.8e12, 3.8e12, 3.8e12 (assumed to be that for hopping along the step's foot, so these rates may be tenfold off or more)", "PBEsol": "5.3e8, 3.2e9, 2.4e10, 7.4e10", "r²SCAN+rVV10": "2.2e7, 2.5e8, 3.9e9, 1.8e10", "RPBE": "3.3e5, 8.6e6, 3.6e8, 2.8e9", "fastest_over_slowest": "1.6e3, 3.7e2, 68, 26"}}, "sites_and_saddles_in_PBEsol": {"site at the brink": {"nearest_neighbours_A": "1 Zr at 2.44, 1 Zr at 2.50, 1 Zr at 2.51", "distance_beyond_the_edge's_row_A": -1.58, "height_over_the_edge's_row_A": 1.71, "most_displaced_atom_of_the_slab": "Zr, by 0.15 Å", "adatom's_Hirshfeld_moment_muB": 0.0, "change_in_the_work_function_eV": 0.02, "atoms_around_the_adatom_A": "Ni 0.00 0.00 0.00; Zr -0.01 2.07 -1.29; Zr 1.57 -0.60 -1.85; Zr -1.58 -0.60 -1.85; Zr 3.18 1.90 -1.26; Zr -3.19 1.90 -1.27; Zr 0.00 -3.38 -2.40"}, "saddle of the descent by a hop": {"nearest_neighbours_A": "2 Zr at 2.40", "distance_beyond_the_edge's_row_A": 1.19, "height_over_the_edge's_row_A": 1.39, "most_displaced_atom_of_the_slab": "Zr, by 0.08 Å", "adatom's_Hirshfeld_moment_muB": 0.0, "change_in_the_work_function_eV": 0.09, "adatom's_rough_share_of_the_motion_along_the_path": 0.75, "atoms_around_the_adatom_A": "Ni 0.00 0.00 0.00; Zr 1.57 -0.80 -1.64; Zr -1.57 -0.80 -1.64; Zr 0.00 -3.37 -2.10; Zr 1.58 1.66 -3.48; Zr -1.58 1.66 -3.49"}, "saddle of the descent by exchange": {"nearest_neighbours_A": "1 Zr at 2.47, 1 Zr at 2.52, 1 Zr at 2.63, 1 Zr at 2.78", "distance_beyond_the_edge's_row_A": -1.01, "height_over_the_edge's_row_A": 1.35, "most_displaced_atom_of_the_slab": "Zr, by 0.79 Å", "adatom's_Hirshfeld_moment_muB": 0.0, "change_in_the_work_function_eV": 0.03, "adatom's_rough_share_of_the_motion_along_the_path": 0.28, "atoms_around_the_adatom_A": "Ni 0.00 0.00 0.00; Zr -0.94 2.01 -1.09; Zr 1.13 -1.37 -1.80; Zr -1.89 -0.95 -1.56; Zr 2.32 1.19 -0.97; Zr 0.71 1.09 -3.50"}, "site at the step's foot": {"nearest_neighbours_A": "2 Zr at 2.49, 2 Zr at 2.61", "distance_beyond_the_edge's_row_A": 2.09, "height_over_the_edge's_row_A": -0.56, "most_displaced_atom_of_the_slab": "Zr, by 0.17 Å", "adatom's_Hirshfeld_moment_muB": 0.0, "change_in_the_work_function_eV": 0.05, "atoms_around_the_adatom_A": "Ni 0.00 0.00 0.00; Zr 1.63 0.36 -1.85; Zr -1.63 0.36 -1.85; Zr -1.61 -2.05 0.13; Zr 1.61 -2.05 0.13; Zr 0.00 2.92 -1.12; Zr 0.00 -2.28 -2.38"}, "saddle along the step's foot": {"nearest_neighbours_A": "1 Zr at 2.36, 1 Zr at 2.56", "distance_beyond_the_edge's_row_A": 3.21, "height_over_the_edge's_row_A": -0.75, "most_displaced_atom_of_the_slab": "Zr, by 0.38 Å", "adatom's_Hirshfeld_moment_muB": 0.0, "change_in_the_work_function_eV": 0.01, "adatom's_rough_share_of_the_motion_along_the_path": 0.93, "atoms_around_the_adatom_A": "Ni 0.00 0.00 0.00; Zr 0.62 -0.82 -2.12; Zr -1.10 1.92 -1.28; Zr 2.03 1.81 -1.15; Zr 0.45 -2.93 -0.04; Zr -2.44 -0.84 -1.65"}}, "clean_surface": {"work_function_eV": {"PBEsol": 3.89, "r²SCAN+rVV10": 3.81, "RPBE": 3.64}, "largest_Hirshfeld_moment_of_an_atom_muB": {"PBEsol": 0.0, "r²SCAN+rVV10": 1.02, "RPBE": 0.37}}, "free_atom": {"moment_muB": {"PBEsol": 2.0, "r²SCAN+rVV10": 2.0, "RPBE": 2.0}}, "notes_on_the_results": {"doubts": ["For the site at the brink, saddle of the descent by a hop, site at the step's foot and saddle along the step's foot, the program warned in RPBE that it couldn't confirm the electronic state as the lowest.", "The clean slab is magnetic in r²SCAN+rVV10 (up to 1.02 μB on an atom) and RPBE (up to 0.37 μB on an atom), but not in PBEsol. That magnetism may be an error of the functional, which its values then carry."]}, "run_times": ["r²SCAN+rVV10 relaxation of a bulk metal in the DFT code (2 atoms): 15 s on 8 vCPUs (AMD EPYC).", "r²SCAN+rVV10 relaxation of a clean slab (108 atoms): 445 s on one H100.", "PBEsol relaxation of a bulk metal in the DFT code (2 atoms): 10 s on 8 vCPUs (AMD EPYC).", "PBEsol relaxation of a clean slab, 2 runs (108 atoms): 20 to 35 s each on one H100.", "search for sites and paths on the learned potential PET-OMat-S v1.0.0 (109 atoms): 3,223 s on 8 vCPUs (Intel Xeon).", "PBEsol single points that steer the search in the DFT code, 17 runs (109 atoms): 11 to 33 s each on one H100.", "search for sites and paths on the learned potential PET-OMAD-S v1.0.0, corrected to the DFT points so far (109 atoms): 656 s on 16 vCPUs (AMD EPYC).", "search for sites and paths on the learned potential PET-OMAD-S v1.0.0, corrected to the DFT points so far, 6 runs (109 atoms): 237 to 583 s each on 8 vCPUs (AMD EPYC, Intel Xeon).", "PBEsol points that settle a minimum, and its search for lower states, in the DFT code, 3 runs (109 atoms): 43 to 55 s each on one H100.", "PBEsol points that settle a saddle, and its search for lower states, in the DFT code, 6 runs (109 atoms): 54 to 90 s each on one H100.", "PBEsol single point of a clean slab, with the search for lower states, in the DFT code (108 atoms): 33 s on one H100.", "PBEsol states of a free atom in the DFT code (1 atoms): 58 s on 8 vCPUs (AMD EPYC).", "PBEsol single points for the adatom's vibrations in the DFT code, 4 runs (109 atoms): 27 to 42 s each on one H100.", "r²SCAN+rVV10 single point of a clean slab, with the search for lower states, in the DFT code (108 atoms): 83 s on one H100.", "r²SCAN+rVV10 states of a free atom in the DFT code (1 atoms): 150 s on 8 vCPUs (AMD EPYC).", "r²SCAN+rVV10 points that settle a minimum, and its search for lower states, in the DFT code, 2 runs (109 atoms): 139 to 153 s each on one H100.", "r²SCAN+rVV10 points that settle a saddle, and its search for lower states, in the DFT code, 4 runs (109 atoms): 143 to 287 s each on one H100.", "RPBE relaxation of a bulk metal in the DFT code (2 atoms): 9 s on 8 vCPUs (AMD EPYC).", "RPBE relaxation of a clean slab, 2 runs (108 atoms): 68 to 99 s each on one H100.", "RPBE single point of a clean slab, with the search for lower states, in the DFT code (108 atoms): 57 s on one H100.", "RPBE states of a free atom in the DFT code (1 atoms): 18 s on 8 vCPUs (AMD EPYC).", "RPBE points that settle a minimum, and its search for lower states, in the DFT code, 2 runs (109 atoms): 122 to 124 s each on one H100.", "RPBE points that settle a saddle, and its search for lower states, in the DFT code, 9 runs (109 atoms): 130 to 431 s each on one H100.", "RPBE single points that steer the search in the DFT code, 3 runs (109 atoms): 61 to 107 s each on one H100.", "search for sites and paths on the learned potential PET-MAD-S v1.6.0, corrected to the DFT points so far, 6 runs (109 atoms): 364 to 923 s each on 8 vCPUs (AMD EPYC, Intel Xeon)."]}